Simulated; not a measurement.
{"fragment": "SiH3SiH2", "formula": "Si2H5", "covered_by": "F*, 21 in the cell, or 16.9 a nm²", "face": "tetragonal MoSi₂(112)", "about": "Part of a network of reactions for the thermal atomic layer deposition of MoSi2 on itself. The slab was cut from the crystal at rev-vdW-DF2's lattice (a = 3.215, c = 7.867 Å), and is 8.3 Å thick, with its lowest 57% of atoms held and Si outermost. In rev-vdW-DF2 it had the lowest surface energy of 19 endings of 9 low-index faces that aren't polar, each in its smallest cell, at chemical potentials midway between those of the film's equilibria with its two neighbouring solids. In rev-vdW-DF2's tests of this slab with Cl, CO and an adatom, a finer k-mesh than the energies' moved an energy of adsorption by up to 0.02 eV (1.8%), a wider cell (where the site was the same) by 0.03 eV (2.3%), and more held layers by 0.09 eV (7.4%), where the percentages are of those energies' mean size. Its outer atoms shift off their symmetric places, in patterns that lie within 0.02 eV a cell of one another. The film is taken to be this form of the crystal, though it may grow in another, or be amorphous.", "method": "Plane-wave PAW DFT in our DFT code. rev-vdW-DF2 made the structures and vibrations, from starts that learned potentials proposed, and r²SCAN+rVV10, optB88-vdW and RPBE are single points on those structures. optB88-vdW is close kin to rev-vdW-DF2, so their agreement shows little. RPBE has no dispersion, so it binds large fragments too weakly, to the slab and to each other. A star marks what is adsorbed. Energies are electronic, with no zero-point energy unless they say so. PET-MAD ran with D3 dispersion. The slab is Mo24Si60, with its lowest 48 atoms held, in a cell of 1.24 nm² by 27.5 Å, with a dipole correction. Its k-mesh is 2×2 shifted for structures and 3×3 for energies, which are extrapolated from a Gaussian smearing of 0.2 eV. Each energy had a search for lower electronic states. rev-vdW-DF2's also tested for a magnet, and the other methods have spin only where it found one. In a bond or a structure the slab's atoms are marked (s) and the layer's (l), and z is from the slab's highest atom under the layer alone. Atoms count as bonded within 1.22 times the sum of their covalent radii plus 0.1 Å, and hollows of different stacking aren't told apart. Wavenumbers are with the slab held still, so by the reduced mass the stretch of a bond to one of its atoms is too low, by up to about half where that atom is much the lighter. The layer is held still too, so the stretch of a heavy atom's bond to one of its light atoms can be several times too low. The layer's copies are spectators, and whatever the equation names is added to them. Every structure has that same count, which stay whole on the slab but are arranged anew, and its energy is taken against the layer alone, as its own search arranged it, which needn't be the lowest way. What is added can squeeze the spectators into the rest of a small cell, which can cost more than on a wide face at this coverage. Only a metal atom that is added, bare or in a complex, may bond to spectators, and not if one of its ligands is their like. Any other bond to one counts as another species, and so as another step. Whether such a layer would form, or last at a process's temperature, isn't tested here.", "the_layer_alone_in_rev-vdW-DF2": {"copies_by_their_bonds": {"F to 1 Si": 11, "F to 2 Si": 6, "F to 1 Mo and 1 Si": 4}, "it_rebuilds_the_face": "It moves atoms of the slab by up to about 1.4 Å."}, "known_errors": ["Against 9 binding energies of H, O and small molecules on Ru, Rh and Ir, derived from measurements, the mean absolute error was 0.33 eV (29% of the mean size) in rev-vdW-DF2, 0.49 (43%) in r²SCAN+rVV10, 0.33 (29%) in optB88-vdW and 0.29 (25%) in RPBE. In rev-vdW-DF2, all of them were too strong. RPBE's error is mostly that of NH₃ and two alkanes, which it binds too weakly or not at all. In rev-vdW-DF2, 7 differences between them of over 0.2 eV (0.61 on average) were 25% off, and 100% had the right sign. So rev-vdW-DF2 missed our pass mark (0.2 eV and 25%, with differences under 50% off and 85% right in sign). Trends between faces are barely tested. No measured case had a halogen, a precursor or a large ligand, or was on Mo or a compound.", "That check is of clean faces. Among spectators only two values were checked, water's binding among O on Ru and CO's barrier to burning among O on Rh (with 0.44 of a layer, against the measured 0.5), and the mean absolute error was 0.18 eV (20% of the mean size) in rev-vdW-DF2, 0.33 (37%) in r²SCAN+rVV10, 0.18 (21%) in optB88-vdW and 0.27 (30%) in RPBE. These are too few for a pass.", "A lower arrangement may exist. A fragment that is no step's reactant has seldom had such a start.", "Of 161 random states and tops on covered faces, a search twice as long from another seed found one lower by over 0.1 eV for 29 (18%), by 1.12 eV at most, and only a higher one for 25. It found one for 1 of the 2 that had none.", "In 14 random cases with no spin in the narrower cells, VASP's r²SCAN+rVV10 gave the saddles' heights over their two ends within 0.008 eV of this program's on average (1.0% of their mean size), and 0.04 eV at worst."], "search": "The learned potential PET-MAD relaxed 124 starts, and then 96 changes to the lowest. Some were set aside, as one of the slab's atoms left its site (48 starts); it bonded to a spectator (17 starts); a spectator rose out of contact with the slab (10 starts). Another learned potential relaxed the lowest again. DFT relaxed 4 of the proposed structures.", "reaction": "2 SiH4(g) → SiH3SiH2* + 1.5 H2(g)", "its_energy_eV": {"covered": {"rev-vdW-DF2": 0.43, "r²SCAN+rVV10": 0.28, "optB88-vdW": 0.25, "RPBE": 1.45, "range": "1.20 eV, 199% of their mean size (0.18 eV without RPBE)", "signs": "agree"}, "clean": {"rev-vdW-DF2": -0.91, "r²SCAN+rVV10": -0.96, "optB88-vdW": -0.94, "RPBE": -0.37}}, "rise_from_the_clean_face_eV": {"rev-vdW-DF2": 1.34, "r²SCAN+rVV10": 1.24, "optB88-vdW": 1.18, "RPBE": 1.82, "range": "0.64 eV, 46% of their mean size (0.16 eV without RPBE)", "signs": "agree"}, "in_rev-vdW-DF2": {"bonded": "Si to 1 Si", "bonded_on_the_clean_face": "Si to 1 Si", "bonds_to_the_slab_Å": {"Si1–Si(s)": [2.42]}, "own_bonds_Å": {"Si1–H2": 1.49, "Si1–H3": 1.49, "Si1–Si4": 2.36, "Si4–H5": 1.49, "Si4–H6": 1.49, "Si4–H7": 1.49}, "bader_charge_e": 0.37, "bader_charges_e": {"Si1": 1.41, "H2": -0.6, "H3": -0.6, "Si4": 2.06, "H5": -0.63, "H6": -0.63, "H7": -0.63}, "work_function_eV": {"the_layer_alone": 6.63, "with_it": 6.29}, "wavenumbers_cm-1": "62 84 118 132 178 241 364 427 498 526 660 698 839 899 915 926 2154 2172 2179 2187 2194", "to_the_nearest_spectators_Å": ["H5–F(l) 2.84", "Si1–F(l) 3.09", "Si1–F(l) 3.23"], "structure_Å": "Si1 0.00 0.00 1.83; H2 0.22 1.35 2.43; H3 1.22 -0.83 2.07; Si4 -1.84 -1.06 2.85; H5 -3.14 -0.74 2.19; H6 -1.87 -0.54 4.25; H7 -1.62 -2.53 2.86; Si(s) -0.02 0.33 -0.57; F(l) -4.88 -1.25 0.00; F(l) -2.51 1.64 1.07; F(l) -0.16 3.04 0.74"}, "notes_on_the_results": {"doubts": ["SiH3SiH2*, with the layer, moves an atom of the slab by about 1.47 Å, so it doesn't simply lie on the face as that was cut."]}, "run_times": ["a search for a fragment's layers with the learned potential PET-MAD (113 atoms): 2,383 s on 16 vCPUs (AMD EPYC).", "anneals by molecular dynamics, and relaxations with a learned potential, and not DFT (105 atoms): 128 s on one shared H100.", "relaxations with a learned potential, and not DFT, 2 runs (105 to 112 atoms): 2 to 3 s each on one shared H100.", "rev-vdW-DF2 relaxation of a slab in our DFT code, 9 runs (105 to 112 atoms): 60 to 263 s each on 16 vCPUs (AMD EPYC, Intel Xeon).", "rev-vdW-DF2 single point on a slab in our DFT code, with a search for lower electronic states, 4 runs (105 to 112 atoms): 61 to 488 s each on 16 vCPUs (AMD EPYC, Intel Xeon).", "a search for a fragment's poses with the learned potential PET-MAD (91 atoms): 142 s on 16 vCPUs (AMD EPYC).", "a search for a fragment's poses among spectators with the learned potential PET-MAD (112 atoms): 1,424 s on 16 vCPUs (AMD EPYC).", "r²SCAN+rVV10 single point on a slab in our DFT code, with a search for lower electronic states, 2 runs (105 to 112 atoms): 132 to 158 s each on 16 vCPUs (AMD EPYC).", "optB88-vdW single point on a slab in our DFT code, with a search for lower electronic states, 2 runs (105 to 112 atoms): 53 to 97 s each on 16 vCPUs (AMD EPYC, Intel Xeon).", "RPBE single point on a slab in our DFT code, with a search for lower electronic states, 2 runs (105 to 112 atoms): 58 to 61 s each on 16 vCPUs (Intel Xeon).", "rev-vdW-DF2 force constants of an adsorbate by finite differences in our DFT code, 2 runs (112 atoms): 431 to 560 s each on 16 vCPUs (Intel Xeon)."]}